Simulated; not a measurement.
{"formula": "MnSnMoO6", "space_group": "P4_2nm", "property": "magnetic ordering temperature, exchange couplings and magnons", "method": {"name": "r²SCAN+U (U = 1.7 eV on Mn and 2.7 eV on Mo) fit to collinear orders' energies, with a classical Monte Carlo", "program": "The DFT code and UppASD 6.0.2", "known_error": "On oxides and fluorides with a U it was mostly too low, and came within a quarter of the measured ordering temperature for 7 of 9 in our first test but only 1 of 11 in a second, where it gave 0.1 to 2 times the measured one, and it was far too high for a ferromagnetic iodide."}, "notes": ["The couplings are from the energies of collinear orders, with the relaxed crystal held. 21 runs were made, in cells of up to 36 atoms. The k-meshes have 60 to 100 points.", "The Curie–Weiss temperature is much rougher than an ordering temperature, and can have the wrong sign where couplings compete.", "A coupling's neighbours are the number of such pairs that an atom of its first site has, on average.", "With a U the couplings and magnons may still be too strong. Classical spins order too low, which can hide that in the temperature.", "The values leave out spin–orbit coupling.", "The remaining notes are on the crystal's structure and ground state.", "The gap in r²SCAN+U may be too narrow, but a U on Mo or W can also open a gap in a crystal that is really a metal.", "r²SCAN+U can choose the wrong magnetic order, or give one to a crystal that really has none."], "values": {"curie_temperature_K": 198, "mean_field_temperature_K": 342, "curie_weiss_temperature_K": 182, "model_keeps_the_order": true, "magnon_bandwidth_meV": 226, "spin_wave_stiffness_meV_Å2": 121, "exchange_stiffness_pJ_per_m": 2.4, "mean_spins_with_what_they_induce_μB": {"Mn": 4.0, "Mo": 1.0}, "chief_couplings": [{"pair": "Mn–Mo", "distance_Å": 3.18, "neighbours": 1, "J_meV": 43.6}, {"pair": "Mn–Mo", "distance_Å": 3.62, "neighbours": 2, "J_meV": 16.3}, {"pair": "Mn–Mo", "distance_Å": 3.62, "neighbours": 2, "J_meV": 6.1}, {"pair": "Mn–Mo", "distance_Å": 5.58, "neighbours": 4, "J_meV": 0.47}, {"pair": "Mn–Mo", "distance_Å": 7.23, "neighbours": 2, "J_meV": 0.14}, {"pair": "Mn–Mn", "distance_Å": 4.59, "neighbours": 4, "J_meV": 0.24}, {"pair": "Mn–Mn", "distance_Å": 5.77, "neighbours": 4, "J_meV": 0.28}, {"pair": "Mn–Mn", "distance_Å": 6.5, "neighbours": 2, "J_meV": 1.6}, {"pair": "Mo–Mo", "distance_Å": 5.77, "neighbours": 4, "J_meV": -1.0}, {"pair": "Mo–Mo", "distance_Å": 5.77, "neighbours": 4, "J_meV": -0.7}, {"pair": "Mo–Mo", "distance_Å": 6.5, "neighbours": 2, "J_meV": -1.9}]}, "structure": {"cell": {"a": 4.595, "c": 9.543}, "sites": [["Mn", "2a", 0, 0, 0], ["Sn", "2a", 0, 0, 0.3335], ["Mo", "2a", 0, 0, 0.6673], ["O", "4c", 0.1909, 0.1909, 0.8275], ["O", "4c", 0.2012, 0.2012, 0.5035], ["O", "4c", 0.2068, 0.2068, 0.1668]], "relaxed_in": "r²SCAN+U (U = 1.7 eV on Mn and 2.7 eV on Mo)", "starting_structure": "a calculated one from the Alexandria database"}, "ground_state": {"method": "r²SCAN+U", "program": "dft", "energy_above_hull_meV_per_atom": 69, "magnetic_order": "ferromagnetic"}, "notes_on_the_results": {"notes": ["They are fitted to E = −Σ J e·e over pairs of unit vectors, so a positive J favours parallel spins. There are 14 couplings, out to 7.2 Å, which take in those of longer bonds. Of the couplings, 3 are too small to tell from none, and taken as none. The fit has no separate term for 3 bonds within that reach, the shortest at 6.50 Å, so their couplings are either missing or taken in by others. The fit misses the energies by 0.16 meV per spin, where those energies span 91 meV per spin.", "All of one atom's couplings add up to: Mn +95.8, Mo +80.2 meV.", "In the model this order is stable against every small turn, so no spiral, canting or other order lies lower.", "The magnons are from linear spin-wave theory without anisotropy. Their stiffness is the geometric mean of three principal values that run from 99 to 180 meV Å².", "With the same couplings, quantum spins that all had one S would have mean-field and Curie–Weiss temperatures (S + 1)/S times as large as these classical ones. But the model's moments differ in size, and if the real spins do too, no such factor holds."]}, "run_times": {"this_property": ["r²SCAN+U single point, 5 runs (18 atoms, 100 k-points, spin-polarised): 24 to 54 s each on 4 vCPUs (AMD EPYC), summing to 3.1 min.", "r²SCAN+U single point, 16 runs (36 atoms, spin-polarised): from 14 s (75 k-points) to 67 s (60 k-points) on 16 vCPUs (AMD EPYC), summing to 8.7 min.", "UppASD, classical Heisenberg Monte Carlo temperature scan with the model's ground state and spin waves (4 spins and 42 couplings per cell, supercells of some thousands of spins): 18 s on 16 vCPUs (AMD EPYC).", "Together these used 2.6 vCPU-hours."]}}